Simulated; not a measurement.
{"formula": "La2Cu5Si3", "space_group": "Ibam", "property": "electric field gradients and quadrupole couplings", "method": {"name": "r²SCAN", "program": "dft", "known_error": "In our tests on 74 crystals, 83 quadrupole couplings of various elements lay typically 10% from the measured ones, and within 25% four times in five, though small ones can be far off."}, "notes": ["The gradients are for atoms at rest. Vzz is the tensor's principal value of largest size. A coupling is the size of eQVzz/h, for the isotope's tabulated quadrupole moment Q (Stone, IAEA, INDC(NDS)-0833, 2021). A site's number counts its element's sites in the structure's order."], "caution": "Some of these results are doubtful; see the notes after them.", "values": {"sites": {"La": {"Vzz_1e21_V_per_m2": 5.09, "asymmetry": 0.24, "isotope": "139La", "quadrupole_coupling_size_MHz": 25.4, "highest_NQR_line_MHz": 5.4}, "Cu1": {"Vzz_1e21_V_per_m2": 0.65, "asymmetry": 0.87, "Vzz_axis": "along c", "isotope": "63Cu", "quadrupole_coupling_size_MHz": 3.45, "highest_NQR_line_MHz": 1.93}, "Cu2": {"Vzz_1e21_V_per_m2": 2.03, "asymmetry": 0.77, "Vzz_axis": "at 81° to its shortest bond (to Si)", "isotope": "63Cu", "quadrupole_coupling_size_MHz": 10.8, "highest_NQR_line_MHz": 5.91}, "Cu3": {"Vzz_1e21_V_per_m2": 0.47, "asymmetry": 0.76, "Vzz_axis": "along b", "isotope": "63Cu", "quadrupole_coupling_size_MHz": 2.5, "highest_NQR_line_MHz": 1.37}, "Si1": {"Vzz_1e21_V_per_m2": -4.65, "asymmetry": 0.54}, "Si2": {"Vzz_1e21_V_per_m2": 1.22, "asymmetry": 0.7}}}, "structure": {"cell": {"a": 9.756, "b": 11.789, "c": 5.951}, "sites": [["La", "8j", 0.2495, 0.3747, 0], ["Cu", "4a", 0, 0, 0.25], ["Cu", "8g", 0, 0.2423, 0.25], ["Cu", "8j", 0.1252, 0.619, 0], ["Si", "4b", 0.5, 0, 0.25], ["Si", "8j", 0.1298, 0.126, 0]], "relaxed_in": "r²SCAN", "starting_structure": "a calculated one from the Alexandria database"}, "ground_state": {"method": "r²SCAN", "program": "dft", "energy_above_hull_meV_per_atom": 41, "magnetic_order": "none"}, "notes_on_the_results": {"notes": ["At Cu3, a coarser mesh of k-points changes the gradient by 9%.", "By Löwdin's projections, Cu1's d orbitals hold 9.68 electrons, and dxy + dx²−y² − (dxz + dyz)/2 − dz² is −0.01, with z along the axis of Vzz; Cu2's d orbitals hold 9.71 electrons, and dxy + dx²−y² − (dxz + dyz)/2 − dz² is −0.02, with z along the axis of Vzz; Cu3's d orbitals hold 9.68 electrons, and dxy + dx²−y² − (dxz + dyz)/2 − dz² is −0.01, with z along the axis of Vzz. These counts move charge from anions to cations, so they compare only between sites with like neighbours, and to about 0.03 electron. A positive imbalance makes Vzz more positive, but uneven p orbitals, which aren't counted, often outweigh it.", "At La, Si1 and Si2, a coarser mesh of k-points may change the gradient by up to a quarter, or by 0.04 × 10²¹ V/m² where it is small.", "Where the asymmetry is near 1, Vzz's sign and axis say little."]}, "run_times": {"this_property": ["r²SCAN single point with electric field gradients, 2 runs (20 atoms): 23 s (288 k-points) and 55 s (576 k-points) on 16 vCPUs (Intel Xeon).", "r²SCAN single point (20 atoms, 288 k-points): 38 s on 16 vCPUs (Intel Xeon).", "Together these used 31 vCPU-minutes."]}}